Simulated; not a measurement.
{"formula": "CaYIn2Te4", "space_group": "P2/m", "property": "electric field gradients and quadrupole couplings", "method": {"name": "r²SCAN+rVV10", "program": "dft", "known_error": "In our tests on 74 crystals, 83 quadrupole couplings of various elements lay typically 10% from the measured ones, and within 25% four times in five, though small ones can be far off."}, "notes": ["The gradients are for atoms at rest. Vzz is the tensor's principal value of largest size. A coupling is the size of eQVzz/h, for the isotope's tabulated quadrupole moment Q (Stone, IAEA, INDC(NDS)-0833, 2021). A site's number counts its element's sites in the structure's order.", "Spin–orbit coupling is left out, which can move the gradients at and beside In and Te. In our tests it moved some heavy elements' by next to nothing, and Bi's in Bi₂Se₃ by over half."], "caution": "Some of these results are doubtful; see the notes after them.", "structure": {"cell": {"a": 7.697, "b": 4.384, "c": 8.021, "beta": 108.28}, "sites": [["Ca", "1a", 0, 0, 0], ["Y", "1e", 0.5, 0.5, 0], ["In", "1f", 0, 0.5, 0.5], ["In", "1g", 0.5, 0, 0.5], ["Te", "2m", 0.2643, 0, 0.7655], ["Te", "2n", 0.2579, 0.5, 0.2411]], "relaxed_in": "r²SCAN+rVV10", "starting_structure": "a calculated one from the Alexandria database"}, "values": {"sites": {"Ca": {"Vzz_1e21_V_per_m2": -0.41, "asymmetry": 0.6, "isotope": "43Ca", "quadrupole_coupling_size_MHz": 0.404, "highest_NQR_line_MHz": 0.083}, "Y": {"Vzz_1e21_V_per_m2": -1.03, "asymmetry": 0.44}, "In1": {"Vzz_1e21_V_per_m2": -0.16, "asymmetry": 0.44, "Vzz_axis": "at 74° to its shortest bond (to Te)", "isotope": "115In", "quadrupole_coupling_size_MHz": 2.91, "highest_NQR_line_MHz": 0.477}, "In2": {"Vzz_1e21_V_per_m2": 0.96, "asymmetry": 0.09, "Vzz_axis": "towards a neighbouring Te", "isotope": "115In", "quadrupole_coupling_size_MHz": 17.9, "highest_NQR_line_MHz": 2.99}, "Te1": {"Vzz_1e21_V_per_m2": 9.17, "asymmetry": 0.08}, "Te2": {"Vzz_1e21_V_per_m2": 11.9, "asymmetry": 0.21}}}, "ground_state": {"method": "r²SCAN+rVV10", "program": "dft", "energy_above_hull_meV_per_atom": 86, "magnetic_order": "none"}, "notes_on_the_results": {"notes": ["By Löwdin's projections, In1's p orbital along the axis of Vzz holds 0.42 electrons, and the two across it 0.40 each on average; In2's p orbital along the axis of Vzz holds 0.45 electrons, and the two across it 0.46 each on average. These counts move charge from anions to cations, so they compare only between sites with like neighbours, and to about 0.03 electron. In our tests an imbalance of under 0.2 electron followed the gradient poorly.", "At Ca, Y, Te1 and Te2, a coarser mesh of k-points may change the gradient by up to a quarter, or by 0.04 × 10²¹ V/m² where it is small."]}, "run_times": {"this_property": ["r²SCAN+rVV10 single point with electric field gradients, 2 runs (8 atoms): 20 s (756 k-points) and 35 s (1,540 k-points) on 16 vCPUs (AMD EPYC).", "r²SCAN+rVV10 single point (8 atoms, 378 k-points): 23 s on 16 vCPUs (AMD EPYC).", "Together these used 21 vCPU-minutes."]}}